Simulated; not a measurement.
{"formula": "C8H15ClN2O", "space_group": "P-1", "property": "refractive index and optical absorption", "method": {"name": "r²SCAN+rVV10 by independent particles, moved to HSE06's gap, without excitons, local fields, phonons or spin–orbit coupling", "program": "dft", "known_error": "In our tests on three crystals of molecules or rare-gas atoms the refractive index was 6 to 9% too high, partly because their relaxed cells are denser than the measured ones."}, "notes": ["Local fields, which are strong in a molecule or a molecular ion, would lower the index most along its bonds, and can halve the birefringence, though they hardly changed a carbonate's.", "The onsets rest on HSE06's gap, which is too narrow in such crystals, and leave out excitons, which lower a real edge and so take back much of that error, or reverse it. In our two tests, that gap lay 0.3 and 0.4 eV above the measured edge of absorption.", "Coordinates of k are in the reciprocal axes of the conventional cell.", "The remaining notes are on the crystal's structure and ground state.", "In a crystal of molecules, the gap in r²SCAN+rVV10 was typically 35 to 45% narrower than by G₀W₀ in our tests."], "structure": {"cell": {"a": 7.215, "b": 7.295, "c": 10.06, "alpha": 81.02, "beta": 73.85, "gamma": 66.68}, "sites": [["C", "2i", 0.1166, 0.1762, 0.1215], ["C", "2i", 0.1734, 0.8955, 0.7463], ["C", "2i", 0.2064, 0.6128, 0.1526], ["C", "2i", 0.2077, 0.6649, 0.453], ["C", "2i", 0.2571, 0.455, 0.2622], ["C", "2i", 0.2982, 0.296, 0.4659], ["C", "2i", 0.3284, 0.1622, 0.1288], ["C", "2i", 0.3385, 0.1575, 0.3755], ["H", "2i", 0.0124, 0.3324, 0.1098], ["H", "2i", 0.0383, 0.6707, 0.1604], ["H", "2i", 0.1355, 0.0983, 0.0306], ["H", "2i", 0.1179, 0.7915, 0.3949], ["H", "2i", 0.18, 0.9725, 0.8293], ["H", "2i", 0.1235, 0.6622, 0.5609], ["H", "2i", 0.2258, 0.9666, 0.6474], ["H", "2i", 0.2747, 0.7373, 0.7511], ["H", "2i", 0.2535, 0.7332, 0.1633], ["H", "2i", 0.2847, 0.552, 0.0504], ["H", "2i", 0.3009, 0.2859, 0.5742], ["H", "2i", 0.3567, 0.6761, 0.4455], ["H", "2i", 0.3851, -0.0027, 0.3853], ["H", "2i", 0.3948, 0.2338, 0.0347], ["H", "2i", 0.4317, 0.0065, 0.1399], ["O", "2i", 0.033, 0.0846, 0.2455], ["N", "2i", 0.2472, 0.4792, 0.3939], ["N", "2i", 0.3134, 0.2582, 0.2502], ["Cl", "2i", 0.3356, 0.3432, 0.7887]], "relaxed_in": "r²SCAN+rVV10", "starting_structure": "a measured one from the Crystallography Open Database"}, "values": {"refractive_index_at_long_wavelengths": 1.64, "electronic_permittivity": 2.7, "refractive_index_at_589_nm": 1.66, "refractive_index_at_589_nm_by_polarisation": {"at 21° from a": 1.57, "at 30° from b": 1.7, "at 17° from c": 1.72}, "birefringence_at_long_wavelengths": 0.139, "birefringence_at_589_nm": 0.151, "abbe_number": 44, "onset_of_direct_absorption_at_1_per_μm_eV": 5.55, "onset_above_band_gap_eV": 0.19, "onset_of_direct_absorption_at_10_per_μm_eV": 5.84, "direct_absorption_at_589_nm_per_μm": 0, "efficiency_of_an_ideal_solar_cell_0.5_μm_thick_by_direct_absorption_percent": 0.0}, "ground_state": {"method": "r²SCAN+rVV10", "program": "dft", "energy_above_hull_meV_per_atom": 173, "magnetic_order": "none"}, "notes_on_the_results": {"notes": ["Every transition is moved up by 1.04 eV, which makes the least direct gap 5.42 eV, as in HSE06. The band gap in HSE06 is 5.36 eV, and without phonons nothing is absorbed between the two.", "The transition across r²SCAN+rVV10's least direct gap, at the zone-boundary point k = (0, 0.5, 0.5), is weak: its Kane energy 2|p|²/m is 0.03 eV, as a mean over polarisations. The first transition at that point whose mean Kane energy is 1 eV or more lies 0.85 eV higher.", "Some polarisation reaches 1 per μm at 5.53 eV, and at 5.66 eV all of them do, a spread of 0.13 eV. The first polarisation lies at 13° from b and the last at 51° from c, 72° apart.", "Up to 12 eV, the mean ε₂, smoothed by 0.1 eV, has peaks of 2.1 at 6.3 eV, 2.1 at 7.6 eV, 1.8 at 8.1 eV and 1.8 at 10.1 eV.", "The remaining notes are on the crystal's structure and ground state.", "Its volume ends 6% smaller than in the measured structure from which it began. The calculation leaves out thermal and zero-point expansion."]}, "run_times": {"this_property": ["HSE06 single point with band energies (54 atoms, 12 k-points, bands at 6 k-points): 25 s on 16 vCPUs (AMD EPYC).", "r²SCAN+rVV10 single point with independent-particle optics (54 atoms, 40 k-points, 191 bands, k·p interpolation between the k-points): 38 s on 16 vCPUs (AMD EPYC).", "r²SCAN+rVV10 single point with independent-particle optics (54 atoms, 40 k-points, 1 k-point for the optics, 78 empty bands): 24 s on 16 vCPUs (AMD EPYC).", "Together these used 23 vCPU-minutes."]}}